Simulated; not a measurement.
{"formula": "La2OTe2", "space_group": "Ibam", "property": "orbital make-up of the electronic states", "method": {"name": "r²SCAN+rVV10, with Löwdin's projections of the states", "program": "our DFT code", "known_error": "In our tests on 61 crystals, our DFT code and VASP agreed within 0.05 eV on a centre and 1 point on a share nine times in ten, but another choice of orbitals often changes a share by 10 to 60% of itself, and typically moves a centre by 0.1 eV, or by 0.3 for an early metal's d and 0.7 for a metal's p."}, "notes": ["Our DFT code projects the states on free atoms' orbitals, made orthogonal by Löwdin's method, and our own script averages over energy, so counts and shares are approximate.", "A shell's centre is the mean energy of the middle 80% of its filled states, over all its element's atoms, and its marks are the means around their 10% and 90% points. Its count includes its share of the bonds, so a formally empty shell has one too.", "What a shell has below the lowest energy that is counted, as in the 2s bands of N, O and F, is left out, so its count can be short.", "Energies are from the valence-band top, and states are counted down to −12 eV, or −17 for Te 5s. A shell may have gaps between its marks, so its centre is a mean and needn't be a level. Weight in a distant band can pull a mark far out, and the centre too.", "The shares of the highest filled and the lowest empty state are means over any states that are degenerate with them. Those within 0.3 eV can differ, since a flatter band nearby can outweigh that state.", "The rest of the states lies in shells that aren't named, such as most elements' outer s, or in no orbital, as between the atoms. Most metals' empty p shells aren't projected on, so their neighbours' counts and shares take in part of that weight.", "The d shell of La is wide enough to take in part of the neighbours' states, so its weight in the filled states can be too high.", "The f shell of La is empty in the free atom, so its count is mixed in from other states, and its weight in the filled states depends much on the projection.", "These states are calculated without spin–orbit coupling, which would split Te 5p.", "The remaining notes are on the crystal's structure and ground state.", "Without spin–orbit coupling, a narrow gap in r²SCAN+rVV10 of a compound of Sb, Te, Hg or Tl can be too wide as well as too narrow.", "With spin–orbit coupling a gap in r²SCAN+rVV10 is usually too narrow, so it needn't be nearer the real one than the gap without."], "values": {"filled_shells": {"La 5d": {"electrons_per_atom": 1.6, "centre_eV": -3.06, "lower_mark_eV": -7.8, "upper_mark_eV": -1.0}, "La 4f": {"electrons_per_atom": 0.2, "centre_eV": -2.09, "lower_mark_eV": -4.2, "upper_mark_eV": -0.7}, "O 2p": {"electrons_per_atom": 4.7, "centre_eV": -3.87, "lower_mark_eV": -4.3, "upper_mark_eV": -1.9}, "Te 5s": {"electrons_per_atom": 1.7, "centre_eV": -10.26, "lower_mark_eV": -10.6, "upper_mark_eV": -9.8}, "Te 5p": {"electrons_per_atom": 4.6, "centre_eV": -1.77, "lower_mark_eV": -3.2, "upper_mark_eV": -0.7}}, "shares_within_0.3_eV_of_the_valence_band_top_percent": {"Te 5p": 79, "La 5d": 7, "O 2p": 6, "La 4f": 6, "the rest": 2}, "shares_within_0.3_eV_of_the_conduction_band_bottom_percent": {"La 5d": 91, "Te 5p": 3, "La 4f": 2, "the rest": 4}, "shares_of_the_highest_filled_state_percent": {"Te 5p": 82, "La 4f": 8, "O 2p": 6, "La 5d": 3, "the rest": 2}, "shares_of_the_lowest_empty_state_percent": {"La 5d": 95, "La 4f": 1, "the rest": 4}}, "structure": {"cell": {"a": 6.837, "b": 12.998, "c": 6.313}, "sites": [["La", "8j", 0.1872, 0.0998, 0], ["O", "4a", 0, 0, 0.25], ["Te", "8j", 0.1719, 0.3521, 0]], "relaxed_in": "r²SCAN+rVV10", "starting_structure": "a calculated one from the Alexandria database"}, "ground_state": {"method": "r²SCAN+rVV10", "program": "our DFT code", "energy_above_hull_meV_per_atom": 45, "magnetic_order": "none"}, "run_times": {"this_property": ["Our DFT code, r²SCAN+rVV10 single point with density of states (10 atoms, 5×5×5 k-mesh, 10×10×10 k-mesh for the density of states): 28 s on 16 vCPUs (AMD EPYC)."]}}